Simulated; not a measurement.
{"formula": "RhPt6In", "space_group": "C2/m", "property": "orbital make-up of the electronic states", "method": {"name": "r²SCAN, with Löwdin's projections of the states", "program": "our DFT code", "known_error": "In our tests on 61 crystals, our DFT code and VASP agreed within 0.05 eV on a centre and 1 point on a share nine times in ten, but another choice of orbitals often changes a share by 10 to 60% of itself, and typically moves a centre by 0.1 eV, or by 0.3 for an early metal's d and 0.7 for a metal's p."}, "notes": ["Our DFT code projects the states on free atoms' orbitals, made orthogonal by Löwdin's method, and our own script averages over energy, so counts and shares are approximate.", "A shell's centre is the mean energy of the middle 80% of its filled states, over all its element's atoms, and its marks are the means around their 10% and 90% points. Its count includes its share of the bonds, so a formally empty shell has one too.", "Energies are from the Fermi level, and states are counted down to −12 eV, or −17 for In 5s and In 5p. A shell may have gaps between its marks, so its centre is a mean and needn't be a level. Weight in a distant band can pull a mark far out, and the centre too.", "Densities of states are of both spins, and are converged to about 5%, except beside narrow peaks and in dips. Those at the Fermi level are averaged over about 0.1 eV, so beside a steep edge they take in its tail.", "The rest of the states lies in shells that aren't named, such as most elements' outer s, or in no orbital, as between the atoms. Most metals' empty p shells aren't projected on, so their neighbours' counts and shares take in part of that weight.", "These states are calculated without spin–orbit coupling, which would split In 5p and Pt 5d.", "The remaining notes are on the crystal's structure and ground state.", "The magnetic orders were compared without spin–orbit coupling, which is strong on Rh, and can change which is lowest.", "r²SCAN can give a metal moments that are too large, or that the real one lacks, and can choose the wrong order."], "structure": {"cell": {"a": 8.881, "b": 3.963, "c": 7.932, "beta": 116.49}, "sites": [["Rh", "2a", 0, 0, 0], ["Pt", "4i", 0.2476, 0, 0.3696], ["Pt", "4i", 0.2493, 0, 0.8777], ["Pt", "4i", 0.4989, 0, 0.757], ["In", "2c", 0, 0, 0.5]], "relaxed_in": "r²SCAN", "starting_structure": "a calculated one from the Alexandria database"}, "values": {"filled_shells": {"Rh 4d": {"electrons_per_atom": 8.2, "centre_eV": -2.64, "lower_mark_eV": -5.6, "upper_mark_eV": -0.4}, "Pt 5d": {"electrons_per_atom": 9.0, "centre_eV": -3.29, "lower_mark_eV": -5.8, "upper_mark_eV": -0.7}, "In 5s": {"electrons_per_atom": 1.1, "centre_eV": -7.16, "lower_mark_eV": -9.4, "upper_mark_eV": -2.5}, "In 5p": {"electrons_per_atom": 2.2, "centre_eV": -4.65, "lower_mark_eV": -7.5, "upper_mark_eV": -1.4}}, "states_at_the_fermi_level_per_eV_per_atom": 1.05, "mean_states_per_eV_per_atom_in_ranges_from_the_fermi_level": {"−1.5 to 0 eV": 1.17, "−0.3 to 0 eV": 1.34, "0 to 0.3 eV": 0.92, "0 to 1.5 eV": 0.51}, "shares_at_the_fermi_level_percent": {"Pt 5d": 75, "Rh 4d": 18, "In 5p": 2, "the rest": 5}, "states_at_the_fermi_level_per_eV_per_atom_of_its_element": {"Rh 4d": 1.53, "Pt 5d": 1.05, "In 5s": 0.035, "In 5p": 0.16}}, "ground_state": {"method": "r²SCAN", "program": "our DFT code", "energy_above_hull_meV_per_atom": 49, "magnetic_order": "ferromagnetic"}, "notes_on_the_results": {"notes": ["Within 1.5 eV of the Fermi level the density of states, per eV and atom and averaged over about 0.1 eV, is highest (1.45) at −0.30 eV. Within 1.5 eV of the Fermi level it is lowest (0.27) at the upper end of that range."]}, "run_times": {"this_property": ["Our DFT code, r²SCAN single point with density of states (8 atoms, 10×10×10 k-mesh, 19×19×19 k-mesh for the density of states, spin-polarised): 2.6 min on 16 vCPUs (AMD EPYC)."]}}